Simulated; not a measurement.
{"step": "H2* → 2 H*", "face": "ε-TaN(10-11)", "about": "Part of a network of reactions for the thermal atomic layer deposition of TaN on itself. The slab was cut from the crystal at rev-vdW-DF2's lattice (a = 5.210, c = 2.913 Å), and is 9.2 Å thick, with its lowest 58% of atoms held and N outermost. In rev-vdW-DF2 it had the lowest surface energy of 12 endings with the film's own formula, of 4 low-index faces that aren't polar, each in its smallest cell. In rev-vdW-DF2's tests of this slab with Cl, CO and an adatom, a finer k-mesh than the energies' moved an energy of adsorption by up to 0.02 eV (0.7%), a wider cell (where the site was the same) by 0.006 eV (0.3%), and more held layers by 0.03 eV (1.1%), where the percentages are of those energies' mean size. Vibrations are taken on a rigid slab, so by the reduced mass the stretch of a bond to one of its N, other than H's, can be a quarter or more too low. The film is taken to be this form of the crystal, though it may grow in another, or be amorphous.", "method": "Plane-wave PAW DFT in our DFT code. rev-vdW-DF2 made the structures and vibrations, from starts that learned potentials proposed, and r²SCAN+rVV10, optB88-vdW and RPBE are single points on those structures. optB88-vdW is close kin to rev-vdW-DF2, so their agreement shows little, and RPBE has no dispersion, so it binds large fragments too weakly. A star marks what is adsorbed. Each fragment is alone in its cell on a clean face, where a film that grows is crowded and rough. Energies are electronic, with no zero-point energy unless they say so. The slab is Ta48N48, with its lowest 56 atoms held, in a cell of 1.12 nm² by 25 Å, with a dipole correction. Its k-mesh is 2×2 shifted for structures and 3×3 shifted for energies, which are extrapolated from a Gaussian smearing of 0.2 eV. Each energy had a search for lower electronic states. rev-vdW-DF2's also tested for a magnet, and the other methods have spin only where it found one. Wavenumbers are with the slab held still, so by the reduced mass the stretch of a bond to one of its atoms is too low, by up to about half where that atom is much the lighter. Reactants and products are each at their lowest found, and apart, from runs that aren't among those timed here. For a metal complex that any cycle doses, a whole silane, H2, O2, O3 and N2O, that is only among the forms in which it lands from the gas. Free molecules and solids were relaxed in rev-vdW-DF2 too, in cells and meshes of their own, and each method has one cutoff for them and the slab. Atoms count as bonded within 1.22 times the sum of their covalent radii plus 0.1 Å, and hollows of different stacking aren't told apart.", "search": "The learned potential PET-MAD began 18 scans and 40 guesses with the bonds half made, and refined the lowest, which it also tried at 24 other places. Another learned potential climbed from 32 copies of the lowest tops. DFT tried 3 of the lowest paths, and a lower one may exist. Moves between sites and conformers are taken to be faster than the step. One calculator jumped between all these structures, which is the likely cause of any warning on its trajectory's energy.", "known_errors": ["Against 15 barriers of small molecules on Ru, Rh, Ir and NiAl, derived from measurements (three are those of functionals that match molecular beams, one of them RPBE), the mean absolute error was 0.41 eV (46% of the mean size) in rev-vdW-DF2, 0.50 (55%) in r²SCAN+rVV10, 0.35 (39%) in optB88-vdW and 0.16 (18%) in RPBE. On average rev-vdW-DF2 put the 7 from the gas 0.56 eV (77%) too low, the 5 splittings on the surface 0.29 eV (31%) too low and the 3 recombinations 0.28 eV (22%) too high. In rev-vdW-DF2, 29 differences between them of over 0.2 eV (0.87 on average) were 58% off, and 86% had the right sign. So rev-vdW-DF2 missed our pass mark (0.2 eV and 25%, with differences under 50% off and 85% right in sign). RPBE met it. Trends between faces are barely tested. No measured case had a halogen, a precursor or a large ligand, or was on Mo or a silicide.", "A random 162 steps were searched again on PET-MAD alone, about three times as hard and from another seed. In rev-vdW-DF2 its top was over 0.1 eV lower (about 14% of a typical barrier) in 24, and that much higher in 11. Only 10 of the lower ones were converged saddles that lead to the products, and those were at most 0.5 eV lower.", "As a test of the program alone, VASP made r²SCAN+rVV10 single points on the same structures for 1099 steps of smaller fragments without spin. Its barriers differed from our DFT code's by a mean 0.004 eV (0.6% of their mean size), and by at most 0.03."], "outcome": "On the lowest proposed path DFT found no saddle, and its start relaxed straight to the products. The top is no stationary point: DFT relaxed it with its reacting coordinates held where PET-MAD's path was highest, and with springs on any other bond within the adsorbate that was about to part.", "top_above_the_free_molecule_eV": {"rev-vdW-DF2": -0.58, "r²SCAN+rVV10": -0.69, "optB88-vdW": -0.57, "RPBE": -0.36, "range": "0.33 eV, 60% of their mean size (0.12 eV without RPBE)", "signs": "agree"}, "rates": {"about": "By transition-state theory, at kT/h over the highest in free energy of the top and the two sides, with no tunnelling, diffusion or count of equivalent paths. Where two fragments meet, a constant is per site, and is to be multiplied by both coverages. The adsorbate's atoms vibrate harmonically on a rigid slab, with imaginary modes and those under 50 cm⁻¹ raised to that, which understates the entropy of what is loosely bound.", "°C": [200, 300, 400], "backward": {"rev-vdW-DF2_zero_point_change_to_the_top_eV": -0.03, "rev-vdW-DF2_prefactor_over_the_top_at_300_°C_per_s": "4.8e+13", "log10_rate_constant_per_s": {"rev-vdW-DF2": [-0.5, 2.1, 3.9], "r²SCAN+rVV10": [-1.0, 1.7, 3.5], "optB88-vdW": [-0.3, 2.2, 4.0], "RPBE": [0.5, 3.0, 4.6], "range": [1.5, 1.3, 1.1], "range_without_RPBE": [0.7, 0.5, 0.5]}}}, "in_rev-vdW-DF2": {"apart": {"H*": "H to 2 Ta"}, "along_the_path": {"top": {"eV_against_the_top_on_the_structures_mesh": 0.0, "parting_H1–H2_Å": 0.79, "bonded": "H to 1 Ta (×2)"}, "after": {"eV_against_the_top_on_the_structures_mesh": -1.14, "parting_H1–H2_Å": 2.2, "bonded": "H to 2 Ta (×2)"}}, "at_the_top": {"bonds_to_the_slab_Å": {"H1–Ta(s)": [2.02], "H2–Ta(s)": [2.02]}, "own_bonds_Å": {"H1–H2": 0.79}, "bader_charge_e": -0.14, "bader_charges_e": {"H1": -0.04, "H2": -0.1}, "work_function_eV": {"clean": 4.28, "with_it": 4.2}, "d_band_centre_of_the_bonded_atoms_when_clean_eV": 0.78, "largest_move_of_a_slab_atom_Å": 0.04, "wavenumbers_cm-1": "531i 135 321 825 1204 3439", "structure_Å": "H1 0.00 0.00 1.20; H2 -0.37 0.66 1.43; Ta(s) 0.01 1.05 -0.53"}}, "notes": ["H2* has no energy, as it relaxed to 2 H*."], "doubts": ["Some of these results are doubtful; see the notes after them."], "notes_on_the_results": {"doubts": ["On PET-MAD the molecule broke as it landed in 36 of 40 tries, so it probably also has a faster way to split than this one."]}, "run_times": ["a search for a fragment's poses with the learned potential PET-MAD (98 atoms): 335 s on 16 vCPUs (AMD EPYC).", "a search for a step's saddles with the learned potential PET-MAD (98 atoms): 1,888 s on 16 vCPUs (Intel Xeon).", "rev-vdW-DF2 search for a saddle and its ends in our DFT code, with the learned potential PET-MAD choosing the steps, 2 runs (98 atoms): 480 to 1,869 s each on 16 vCPUs (AMD EPYC, Intel Xeon).", "rev-vdW-DF2 relaxation of a slab in our DFT code (96 atoms): 72 s on 16 vCPUs (AMD EPYC).", "rev-vdW-DF2 single point on a slab in our DFT code, with a search for lower electronic states, 3 runs (96 to 98 atoms): 51 to 1,028 s each on 16 vCPUs (AMD EPYC, Intel Xeon).", "r²SCAN+rVV10 single point on a slab in our DFT code, with a search for lower electronic states, 2 runs (96 to 98 atoms): 234 to 514 s each on 16 vCPUs (AMD EPYC, Intel Xeon).", "optB88-vdW single point on a slab in our DFT code, with a search for lower electronic states, 2 runs (96 to 98 atoms): 78 to 100 s each on 16 vCPUs (AMD EPYC, Intel Xeon).", "RPBE single point on a slab in our DFT code, with a search for lower electronic states, 2 runs (96 to 98 atoms): 88 to 153 s each on 16 vCPUs (Intel Xeon).", "searches for saddles and their ends with a learned potential, and not DFT (98 atoms): 13 s on one shared H100.", "rev-vdW-DF2 force constants of an adsorbate by finite differences in our DFT code (98 atoms): 223 s on 16 vCPUs (AMD EPYC)."]}